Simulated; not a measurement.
{"formula": "Cd2ZnTe3", "space_group": "Cc", "property": "point defect", "of": {"defect": "Te vacancy", "site": ["Te", "4a", 0.1423, 0.0843, 0.3832]}, "method": {"name": "DD-RSH-CAM supercell at one k-point, with the atoms held where r²SCAN+rVV10 left them after a search in PBEsol, and corrected for its size", "program": "VASP 6.6.1, with our DFT code for the band gap and the permittivities, and pydefect 0.10.1 for the correction", "known_error": "Seven anion vacancies' levels were 0.2 eV from measured ones on average."}, "notes": ["Charges from +2 to −4 were calculated, in a supercell of 48 atoms whose images lie 11.9 Å apart. There, at one mean-value k-point, away from Γ, VASP relaxed 21 defect structures with PBEsol, and then, with r²SCAN+rVV10, the best at each charge that the defect held. A relaxation stops, often at its first step in the second functional, once it is predicted to gain under 4 meV more in the first or 8 meV in the second, and that gain is counted. One that runs out of steps may have up to 50 meV left. The size correction (after Kumagai and Oba) uses a static permittivity of 10.5 to 10.6 by axis. Of three sites it is on the one that is lowest at a charge of +2, by 0.02 and 0.03 eV in PBEsol. Its other charges were started only there, and on another site its levels may differ.", "Only the nearest neighbours are listed, so longer bonds may be left out.", "The remaining notes are on the crystal's structure and ground state.", "The gap in r²SCAN+rVV10 is typically 20 to 30% too narrow, by our tests.", "With spin–orbit coupling a gap in r²SCAN+rVV10 is usually too narrow, so it needn't be nearer the real one than the gap without."], "structure": {"cell": {"a": 7.791, "b": 13.542, "c": 7.771, "beta": 109.16}, "sites": [["Cd", "4a", 0, 0.0845, 0], ["Cd", "4a", 0.0022, 0.2542, 0.4994], ["Zn", "4a", 0.0006, 0.4203, 0.9987], ["Te", "4a", 0.1166, 0.4253, 0.3602], ["Te", "4a", 0.1208, 0.2601, 0.8823], ["Te", "4a", 0.1423, 0.0843, 0.3832]], "relaxed_in": "r²SCAN+rVV10", "starting_structure": "a calculated one from the Alexandria database"}, "values": {"host_band_gap_eV": 2.18, "stable_charges": [2, 0, -2], "further_charges_may_be_stable": true, "transition_levels": [{"charges": "+2/0", "above_valence_band_eV": 0.99, "below_conduction_band_eV": 1.19}, {"charges": "0/-2", "above_valence_band_eV": 1.77, "below_conduction_band_eV": 0.41}]}, "ground_state": {"method": "r²SCAN+rVV10", "program": "our DFT code", "energy_above_hull_meV_per_atom": 4, "magnetic_order": "none"}, "notes_on_the_results": {"notes": ["VASP then ran DD-RSH-CAM on five of the defect's structures and on the perfect cell, with the atoms held. Those are the states that were stable in r²SCAN or might become so, and the hybrid hasn't tested any other charge. The valence-band top is the perfect cell's highest level, moved by r²SCAN's step from its k-point to the true top, and the gap of 2.2 eV is DD-RSH-CAM's by our DFT code. These values leave out spin–orbit coupling, which narrows the ground state's gap by 0.26 eV. DD-RSH-CAM's share of exact exchange falls from 100% at short range to 13% at long range, which is the inverse of the crystal's electronic permittivity, and is half way between at 0.4 Å.", "As the Fermi level rises through the gap, the defect's charge goes from +2 to 0, then −2. (+2/0) lies 0.99 eV above the valence-band top and 1.19 eV below the conduction-band bottom. It takes more than one electron at once (negative U), and there the charge +1 lies 0.46 eV higher. (0/−2) lies 1.77 eV above the valence-band top and 0.41 eV below the conduction-band bottom. It takes more than one electron at once, but there the charge −1 lies 0.03 eV higher, so near that a negative U isn't shown.", "Counting from the valence-band top, the study from r²SCAN+rVV10's energies, in HSE06's gap of 1.8 eV, has (+2/0) at 0.71 eV; (0/−2) at 1.43 eV. That puts (+2/0) 1.06 eV and (0/−2) 0.34 eV below HSE06's conduction-band bottom.", "At a charge of +2, its nearest Zn (at first 2.64 Å away) moves about 0.65 Å outwards, and its 3 nearest Cd (at first 2.82 Å away) move about 0.65 Å outwards. At a charge of 0, its nearest Zn (at first 2.64 Å away) moves about 0.55 Å outwards, and its 3 nearest Cd (at first 2.82 Å away) move by up to 0.5 Å outwards and 0.9 Å inwards. At a charge of −2, one Cd atom nearby moves 1.3 Å towards the site, and then has 1 Zn at 2.63 Å, 2 Te at 3.01 to 3.08 Å and 1 Cd at 3.28 Å, while 2 other Cd atoms move 0.7 to 1.0 Å towards the site."]}, "run_times": {"this_property": ["Our DFT code, r²SCAN DFPT permittivity and Born charges with their ground state (12 atoms, 4×4×4 k-mesh, 6×6×6 k-mesh for the density and further k-points of its own for the field's response): 3.1 min on 16 vCPUs (AMD EPYC).", "Our DFT code, RPA@r²SCAN dielectric matrix at one q-point with its ground state (12 atoms, 1 k-point, 1,615 empty bands, 150 eV screening cutoff): 21 s on 16 vCPUs (AMD EPYC).", "Our DFT code, DD-RSH-CAM single point (12 atoms, 36 k-points): 4.3 min on 16 vCPUs (Intel Xeon).", "Our DFT code, r²SCAN single point, 2 runs (12 atoms): 16 s (3×3×3 k-mesh) and 49 s (108 k-points) on 4 vCPUs (AMD EPYC).", "Our DFT code, r²SCAN single point with band energies (12 atoms, 3×3×3 k-mesh, bands at 80 k-points): 20 s on 16 vCPUs (AMD EPYC).", "Our DFT code, r²SCAN single point with band energies, 2 runs (12 atoms): 19 s (3×3×3 k-mesh, bands at 5 k-points) and 30 s (60 k-points, bands at 4 k-points) on 4 vCPUs.", "Our DFT code, HSE06 single point (12 atoms, 36 k-points): 2.8 min on 16 vCPUs (AMD EPYC).", "Our DFT code, r²SCAN DFPT Γ-point phonons, permittivity and Born charges with their ground state (12 atoms, 4×4×4 k-mesh, 6×6×6 k-mesh for the density and further k-points of its own for the field's response): 3.5 min on 16 vCPUs (AMD EPYC).", "pydefect, finite-size charge corrections, 28 runs: 1 to 3 s each on 4 vCPUs (AMD EPYC), summing to 58 s.", "Its runs, timed or not, include those on the perfect crystal, and the semilocal search for the defect's structures."]}}